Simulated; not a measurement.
{"formula": "Ca2Ru5B4", "space_group": "Fmmm", "property": "magnetic ground state among collinear orders", "method": {"name": "r²SCAN", "program": "our DFT code", "known_error": "On metals with no moment on V to Ni or in an f shell in our tests, it told rightly whether a magnet has a net moment or is an antiferromagnet in 4 of 7, gave moments to 7 of 18 that have no magnetic order, and made weak magnets' moments several times too large. Its competing phases and elements may have used any of our builds. Put on one zero, their energies agreed within 0.13 meV per atom in nine of ten, but about one magnetic run in fifty ended in another state."}, "notes": ["The moments are spins alone, and a site's is that within a sphere whose radius is about 0.4 of its atom's shortest bond.", "A label such as Ru2 counts that element's sites, in the structure's order.", "r²SCAN can give a metal moments that are too large, or that the real one lacks, and can choose the wrong order."], "caution": "Some of these results are doubtful; see the notes after them.", "structure": {"cell": {"a": 5.452, "b": 9.917, "c": 11.237}, "sites": [["Ca", "8i", 0, 0, 0.3547], ["Ru", "4a", 0, 0, 0], ["Ru", "8e", 0.25, 0.25, 0], ["Ru", "8f", 0.25, 0.25, 0.25], ["B", "16m", 0, 0.1607, 0.1331]], "relaxed_in": "r²SCAN", "starting_structure": "a calculated one, made by putting other elements into a structure from the Materials Project or the Crystallography Open Database and relaxing it with the learned potential PET-OMat"}, "values": {"magnetic_order": "antiferromagnetic", "kind_of_order_is_decided_in_this_method": true, "net_moment_μB_per_formula_unit": 0.0, "site_moments_μB": {"Ru2": [0.72, -0.72]}, "list_of_orders": [{"order": "parallel spins (0.6 μB on Ru)", "energy_meV_per_magnetic_atom": 0}, {"order": "spins opposed in none of the Ru1–Ru2 pairs at 2.78 Å, none of the Ru2–Ru2 pairs at 2.80 Å, none at 4.80 Å and all at 5.67 Å", "energy_meV_per_magnetic_atom": 1.2}, {"order": "spins opposed in 1/4 of the Ru1–Ru2 pairs at 2.78 Å, half of the Ru2–Ru2 pairs at 2.80 Å, half at 4.80 Å and half at 5.67 Å", "energy_meV_per_magnetic_atom": 15.2}, {"order": "spins opposed in all of the Ru1–Ru2 pairs at 2.78 Å, none of the Ru2–Ru2 pairs at 2.80 Å, none at 4.80 Å and all at 5.67 Å (0.2 μB on Ru)", "energy_meV_per_magnetic_atom": 48}]}, "ground_state": {"method": "r²SCAN", "program": "our DFT code", "energy_above_hull_meV_per_atom": 34}, "repeats": [{"of": "relaxation and ground state", "report": ["VASP relaxed Ca₂Ru₅B₄ again in r²SCAN, from our DFT code's structure but with its own starting spins, with VASP's own PAW files and energies of the elements. Our DFT code's values are in brackets.", "It has space group Fmmm, with a = 5.468 Å (5.452 Å), b = 9.865 Å (9.917 Å), c = 11.264 Å (11.237 Å), and no atom shifted by more than 0.006 Å within the cell.", "Formation energy: −0.351 eV per atom (−0.348).", "Volume: 13.81 Å³ per atom (13.81).", "Gap: 0.00 eV (0.00).", "Net moment: 0.00 μB per formula unit (0.00).", "Largest site moment: 0.77 μB (0.72).", "Magnetism: undecided, since the lowest states are too close to rank with confidence. One has a net moment of 2.3 μB per formula unit, and the results here are for another, which is antiferromagnetic, with no net moment. Spins are parallel out to 5.47 Å, and opposed in 1/3 of the Ru2–Ru2 pairs at 5.64 Å and in all at 6.26 Å. That leaves out the Ru atoms with smaller moments. The spins form alternating (001) layers, 5.6 Å apart. The moments within atomic spheres, whose radii are about 0.4 of each atom's shortest bond and so grow with it, are Ru1 ±0.23, Ru2 ±0.77 μB.", "This is the lowest state found from 12 collinear starts. On the structure to which parallel spins first relaxed, rougher runs with fewer k-points give the states these energies in meV per magnetic atom, by the share of Ru2–Ru2 pairs that are opposed: this order (none at 2.75 Å, none at 4.91 Å and 1/3 at 5.63 Å), −7.0; none at 2.75 Å, all at 4.91 Å and 2/3 at 5.63 Å (0.7 μB on only 2/3 of the Ru), −3.6; none at 2.75 Å, all at 4.91 Å and all at 5.63 Å (0.7 μB on only 2/3 of the Ru), −2.6; parallel, 0; all at 2.75 Å, none at 4.91 Å and 2/3 at 5.63 Å (0.5 μB on only 2/3 of the Ru), +15.8. With each relaxed and with the full k-points, this state lies 4.9 meV per magnetic atom below parallel spins. The list leaves out further states, from +18.3 up. The atoms that count as magnetic here are 2/5 of the Ru."], "run_times": {"this_calculation": ["VASP, r²SCAN single point, 5 runs (11 atoms, light settings): from 2.7 min (32 k-points, spin-polarised) to 15 min (256 k-points, spin-polarised) on 4 vCPUs, summing to 42 min.", "VASP, r²SCAN single point, 14 runs (spin-polarised): from 4.4 min (11 atoms, 7×7×7 k-mesh) to 30 min (22 atoms, 120 k-points, light settings) on 16 vCPUs, summing to 3.5 h.", "The learned potential PET-OMat, finite-difference Hessian to precondition DFT's relaxation, 7 runs: from 11 s (22 atoms) to 14 s (11 atoms) on 4 vCPUs (AMD EPYC), summing to 88 s.", "VASP, r²SCAN relaxation, 5 runs (spin-polarised): from 10 min (11 atoms, 160 k-points, 3 steps) to 34 min (11 atoms, 320 k-points, 7 steps) on 16 vCPUs (AMD EPYC), summing to 1.7 h.", "VASP, r²SCAN relaxation, 2 runs (22 atoms, 160 k-points, spin-polarised): 17 min (2 steps) and 34 min (3 steps) on 32 vCPUs (AMD EPYC).", "VASP, r²SCAN single point with band energies (22 atoms, 160 k-points, bands at 78 k-points, spin-polarised): 52 min on 16 vCPUs (AMD EPYC).", "Together these used 127 vCPU-hours."]}}], "notes_on_the_results": {"notes": ["By their coarse meshes of k-points, the list's energies can be several meV off.", "Spins are parallel out to 2.73 Å, and opposed in all of the Ru2–Ru2 pairs at 4.96 Å and in none at 5.45 Å. The spins form alternating (011) layers, 3.7 Å apart.", "This is the lowest state found from 12 collinear starts. The list's distances and energies, per magnetic atom, are from rougher runs with fewer k-points, on the structure relaxed from parallel spins. The order that ends lowest has none of Ru2–Ru2 at 2.80 Å, all at 4.80 Å and all at 5.67 Å opposed. With the two compared states relaxed and with the full k-points, this state lies 5.5 meV per magnetic atom below parallel spins. The list leaves out further states, from +24 up. The atoms that count as magnetic here are 2/5 of the Ru.", "The ground state leaves out spin–orbit coupling, which is strong on Ru, and can change or remove the moments, and with them the order and any gap."]}}